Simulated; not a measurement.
{"material": "amorphous HfAl₂O₅", "defect": "In in place of Hf", "method": "These results are calculated by density functional theory, in the hybrid HSE06 unless a key names another functional. The film is modelled by 6 periodic cells, with no surface, which were chosen from 8 for a low energy and a wide gap. First the learned potential PET-MAD-S 1.6 quenched them from the melt at about 70 K/ps, with springs to keep hot anions from pairing. r²SCAN then aged each by keeping whichever of over 100 local disturbances lowered it, and r²SCAN+rVV10 relaxed it to zero stress. Plain r²SCAN then relaxed its atoms once more. Each site is a random Hf atom of a cell. The film only relaxes about the defect, and isn't melted or annealed with it, so an impurity that was there during growth may be bonded otherwise. Our plane-wave PAW DFT code relaxed each charge at fixed volume and spin, first in r²SCAN (500 eV) from distorted starts and from the neighbouring charges' structures, and then in HSE06 (450 eV) from the best of those, at the k-point (¼, ¼, ¼), with Γ too for the band edges. Spin–orbit coupling and zero-point motion are left out. Charged cells have Kumagai and Oba's correction, and vertical levels that of Gake et al., both in our own code, with the film's dielectric constants from perturbation theory in r²SCAN, at Γ in one to three of its cells.", "known_error": "In our tests, mostly on vacancies, H and main-group guests in oxides and nitrides, a site's thermodynamic level in HSE06 moved by 0.05 eV in VASP at the same structures (root mean square), by 0.2 in a cell four times as large, and by 0.2 with 60% more starts, which moved a mean of six sites by 0.1. Most hardly moved, and a few by 1 eV or more. Those starts moved HSE06's vertical levels by 0.4 eV, and formation energies in both HSE06 and r²SCAN by 0.2, apart from two sites in Si₃N₄. Where we compared them, HSE06's gaps of such cells lay from about 1.5 eV under measured ones (SiO₂ and AlN) to about 1 over (Nb₂O₅), so whether a level near an edge is in a real film's gap isn't settled.", "check_against_measurements": "In HSE06, eleven vertical levels in amorphous oxides were 0.9 eV from measured absorption, photoemission and detrapping energies (root mean square), which misses our bar of 0.6, though an absorption also has the attraction that these leave out. The error in a change was 1.2 eV, against 2.1 for predicting none. HSE06's thermodynamic levels in two silicate glasses failed against redox potentials in melts: under 80% of pairs were in order, and changes were worse than predicting none. A melt compensates each charge and these cells don't, and the errors follow the defect's charge, by about 1 eV for each unit.", "definitions": "A level is the Fermi level at which two relaxed charges are equal in energy, whatever barrier lies between them. A vertical level keeps the atoms of its first charge, and has no attraction between electron and hole. Each method's edges are its own highest filled and lowest empty levels of the same cell with nothing added. They can be tail states, and they and the film's own traps can lie on the miscoordinated atoms that a fast quench leaves. U is the level at which a charge gains an electron less that at which it loses one. It is given only at sites where every carrier is on or beside the defect, and the spin on the In changes in both steps with no bond between anions made or broken, so its mean needn't be the difference of the mean levels. A carrier counts as spread if under about half of it lies in a sphere of 15 atoms' volume. So small a cell can't hold a shallow, hydrogen-like state. A state with no unpaired electron is spin-restricted. Each method has its own state of each charge, which is the lowest that it found, except that one with a spread carrier has to be 0.7 eV lower to count, and one with a carrier trapped elsewhere 0.5 eV. Charges that weren't tried can be lower, as the film itself can trap further carriers. A bond is any contact within 0.45 Å of the covalent radii's sum that no third atom bridges at over 80°. Formation energies have the Fermi level at the method's own valence edge, and exchange atoms with tetragonal In and hcp Hf. They leave out what the glass itself gained, where undoing the defect shows a gain. If the In held all the change, its formal valence would be the charge plus 4. An atom's spin or share is that in its Voronoi cell.", "charges_tried": ["0", "−1", "−2", "−3"], "site": "1 of 6", "place_angstrom": [1.39, 2.87, 10.62], "bonds_of_the_Hf_that_was_there_in_r2scan": "O at 2.02, O at 2.07, O at 2.10, O at 2.10, O at 2.14, O at 2.32, O at 2.56 Å", "the_host_cells_atoms_by_number_of_bonds_in_r2scan": {"Al": {"4": 7, "5": 19, "6": 2}, "Hf": {"5": 1, "6": 4, "7": 8, "8": 1}, "O": {"2": 2, "3": 48, "4": 20}}, "structure_before_relaxing_made_from_the_r2scan_host": {"lattice_angstrom": [[10.701, 0.429, -0.087], [0.432, 10.55, 0.058], [-0.091, 0.06, 11.03]], "positions_angstrom": {"Al1": [8.18, 1.33, 3.96], "Al2": [1.84, 8.14, 5.42], "Al3": [6.03, 7.65, 1.26], "Al4": [7.5, 6.1, 3.25], "Al5": [4.05, 1.26, 1.24], "Al6": [1.04, 1.0, 4.58], "Al7": [5.02, 3.07, 10.17], "Al8": [5.67, 1.06, 7.17], "Al9": [3.54, 5.79, 11.49], "Al10": [9.41, 4.62, 0.32], "Al11": [4.93, 4.91, 3.36], "Al12": [7.87, 7.43, 9.69], "Al13": [9.04, 1.75, 6.68], "Al14": [6.92, 3.25, 7.72], "Al15": [5.75, 8.58, 8.24], "Al16": [3.57, 0.97, 8.9], "Al17": [7.53, 7.32, 6.59], "Al18": [1.52, 2.68, 6.97], "Al19": [4.56, 9.72, 5.93], "Al20": [3.55, 9.8, 3.42], "Al21": [8.38, 9.15, 2.15], "Al22": [6.75, 5.09, 10.49], "Al23": [5.56, 7.41, 4.66], "Al24": [1.27, 4.99, 5.55], "Al25": [7.17, 3.0, 2.05], "Al26": [10.53, 2.21, 2.16], "Al27": [9.54, 9.46, 4.95], "Al28": [5.02, 1.67, 4.08], "Hf29": [1.59, 10.29, 7.63], "Hf30": [3.28, 8.94, -0.15], "Hf31": [6.68, 10.73, 10.71], "Hf32": [8.6, 4.65, 5.59], "Hf33": [10.26, 10.85, 10.45], "Hf34": [10.01, 4.77, 8.39], "Hf35": [0.98, 8.99, 2.26], "Hf36": [10.34, 6.63, 2.71], "Hf37": [1.98, 3.88, 2.41], "Hf38": [4.54, 4.37, 6.23], "Hf39": [2.85, 7.07, 8.22], "Hf40": [10.35, 7.93, 7.48], "Hf41": [0.49, 6.99, 10.68], "O42": [7.77, 4.12, 0.75], "O43": [2.21, -0.12, 9.38], "O44": [5.91, 6.91, 2.87], "O45": [2.28, 8.47, 3.8], "O46": [3.92, 5.57, 7.66], "O47": [8.78, 2.19, 2.43], "O48": [4.36, 7.45, 0.81], "O49": [1.09, 3.23, 8.57], "O50": [11.25, 6.41, 8.71], "O51": [6.91, 9.18, 9.52], "O52": [6.84, 9.27, 1.28], "O53": [7.34, 1.5, 7.35], "O54": [7.25, 6.62, 4.98], "O55": [9.96, 6.26, 0.68], "O56": [0.4, 1.39, 6.24], "O57": [4.9, 4.82, 10.82], "O58": [1.22, 8.4, 8.51], "O59": [2.63, 2.28, 1.32], "O60": [0.47, 9.01, 6.15], "O61": [5.11, 2.75, 7.21], "O62": [5.61, 2.14, 0.77], "O63": [2.95, 10.68, 4.95], "O64": [8.56, 2.8, 5.08], "O65": [6.7, 4.52, 6.45], "O66": [4.15, 0.7, 2.89], "O67": [4.6, 5.9, 4.83], "O68": [1.1, 2.42, 3.57], "O69": [1.18, 7.02, 1.69], "O70": [2.02, 4.62, 0.33], "O71": [8.42, 10.05, 3.61], "O72": [3.07, 8.68, 6.64], "O73": [6.48, 3.74, 9.33], "O74": [4.26, 8.16, 9.1], "O75": [5.04, 10.22, 7.71], "O76": [9.79, 9.53, 1.17], "O77": [8.03, 0.95, 10.65], "O78": [5.19, 0.65, 5.5], "O79": [3.66, 5.06, 2.17], "O80": [6.91, 6.78, 0.01], "O81": [4.58, 10.53, 11.15], "O82": [8.78, 3.42, 7.53], "O83": [1.17, 5.21, 3.82], "O84": [10.11, 3.74, 10.13], "O85": [3.32, 2.5, 9.88], "O86": [9.06, 6.25, 7.04], "O87": [5.36, 1.34, 9.22], "O88": [10.69, 4.52, 6.23], "O89": [0.11, 0.19, 3.27], "O90": [10.96, 1.52, 0.46], "O91": [6.58, 1.87, 3.36], "O92": [1.4, 6.61, 6.29], "O93": [8.47, 5.59, 9.7], "O94": [8.94, 0.54, 5.42], "O95": [8.76, 8.59, 6.32], "O96": [2.52, 6.86, 10.29], "O97": [2.85, 9.69, 1.76], "O98": [2.57, 1.3, 7.43], "O99": [10.47, 8.35, 3.78], "O100": [6.9, 7.16, 8.23], "O101": [4.43, 3.36, 4.22], "O102": [6.62, 4.52, 2.99], "O103": [9.51, 8.24, 9.44], "O104": [2.5, 3.84, 6.05], "O105": [8.4, 7.4, 2.43], "O106": [5.84, 8.25, 6.37], "O107": [10.1, 0.73, 8.36], "O108": [1.08, 8.97, 11.05], "O109": [10.76, 3.94, 1.51], "O110": [9.09, 5.32, 3.73], "O111": [4.79, 8.92, 4.29], "In112": [1.39, 2.87, 10.62]}}, "gap_in_hse06_ev": 5.98, "gap_in_r2scan_ev": 4.72, "levels": [{"charges": "0/−1", "above_valence_edge_in_hse06_ev": 1.34, "below_conduction_edge_in_hse06_ev": 4.64, "above_valence_edge_in_r2scan_ev": 0.57, "notes_on_hse06": ["Here a carrier lies mainly on the film's atoms beyond the defect's first neighbours at charge 0, in a trap that the film has anyway or that the defect made."]}, {"charges": "−1/−2", "above_valence_edge_in_hse06_ev": 5.36, "below_conduction_edge_in_hse06_ev": 0.62, "above_valence_edge_in_r2scan_ev": 4.53}, {"charges": "−2/−3", "above_valence_edge_in_hse06_ev": 4.63, "below_conduction_edge_in_hse06_ev": 1.35, "above_valence_edge_in_r2scan_ev": 3.78}, {"charges": "−1/−3", "above_valence_edge_in_hse06_ev": 5.0, "below_conduction_edge_in_hse06_ev": 0.98, "above_valence_edge_in_r2scan_ev": 4.16}], "vertical_levels": [{"from_charge": "−2", "to_charge": "−1", "above_valence_edge_in_hse06_ev": 2.96, "below_conduction_edge_in_hse06_ev": 3.02}, {"from_charge": "−2", "to_charge": "−3", "above_valence_edge_in_hse06_ev": 5.93, "below_conduction_edge_in_hse06_ev": 0.05}, {"from_charge": "−3", "to_charge": "−2", "above_valence_edge_in_hse06_ev": 3.29, "below_conduction_edge_in_hse06_ev": 2.69}], "u_by_charge_in_hse06_ev": {"−2": -0.73}, "states_in_hse06": [{"charge": "0", "unpaired_electrons": 1, "carriers": "some trapped elsewhere in the film", "lowest_of_the_charges_tried_at_fermi_levels": "below 1.34 eV", "formation_energy_in_r2scan_ev": 7.43, "bonds_of_the_added_In": "O at 2.06, O at 2.10, O at 2.11, O at 2.16, O at 2.18 Å", "atoms_with_most_spin": [{"atom": "O64", "spin": 0.81, "from_the_added_atom_angstrom": 6.4, "bonds": "Al at 1.86, Hf at 2.06 Å"}], "other_minima": [{"uncorrected_energy_over_this_in_hse06_ev": 0.44, "unpaired_electrons": 1}, {"uncorrected_energy_over_this_in_hse06_ev": 0.61, "unpaired_electrons": 1, "carriers": "on or beside the defect"}, {"uncorrected_energy_over_this_in_hse06_ev": 0.66, "unpaired_electrons": 1, "carriers": "on or beside the defect"}], "unpaired_electrons_tried_in_either_method": [1], "starts": {"HSE06": 4, "r²SCAN": 9}, "largest_force_ev_per_angstrom": 0.015, "relaxed_positions_of_atoms_that_moved_over_0.15_angstrom": {"Al13": [9.02, 1.49, 7.1], "Al16": [3.59, 0.91, 9.08], "Al18": [1.69, 2.6, 6.99], "Al27": [9.58, 9.59, 5.02], "Hf41": [0.55, 6.83, 10.77], "O53": [7.29, 1.45, 7.49], "O56": [0.56, 1.37, 6.27], "O64": [8.78, 2.9, 4.67], "O70": [1.91, 4.85, 0.4], "O82": [8.79, 3.33, 7.39], "O89": [0.0, 0.18, 3.43], "O90": [10.87, 1.23, 0.7], "O94": [8.85, 0.75, 5.52], "O98": [2.71, 1.26, 7.52], "In112": [1.5, 2.99, 10.48]}}, {"charge": "−1", "unpaired_electrons": 0, "lowest_of_the_charges_tried_at_fermi_levels": "above 1.34 eV and below 5.00 eV", "formation_energy_in_r2scan_ev": 8.0, "correction_included_in_hse06_ev": 0.26, "bonds_of_the_added_In": "O at 2.07, O at 2.09, O at 2.11, O at 2.17, O at 2.18 Å", "unpaired_electrons_tried_in_either_method": [0], "starts": {"HSE06": 2, "r²SCAN": 10}, "largest_force_ev_per_angstrom": 0.024, "relaxed_positions_of_atoms_that_moved_over_0.15_angstrom": {"O70": [1.96, 4.82, 0.39], "O90": [10.88, 1.4, 0.62], "O109": [10.65, 4.01, 1.63], "In112": [1.5, 2.96, 10.48]}}, {"charge": "−2", "unpaired_electrons": 1, "carriers": "on or beside the defect", "formation_energy_in_r2scan_ev": 12.54, "correction_included_in_hse06_ev": 0.69, "bonds_of_the_added_In": "O at 2.04, O at 2.12, O at 2.15, O at 2.29 Å", "atoms_with_most_spin": [{"atom": "In112", "spin": 0.43}, {"atom": "Hf33", "spin": 0.11, "from_the_added_atom_angstrom": 3.1, "bonds": "O at 1.92, O at 1.99, O at 2.02, O at 2.04 Å"}], "unpaired_electrons_tried_in_either_method": [1], "starts": {"HSE06": 2, "r²SCAN": 13}, "largest_force_ev_per_angstrom": 0.011, "relaxed_positions_of_atoms_that_moved_over_0.15_angstrom": {"Al2": [1.55, 8.17, 5.27], "Al26": [10.49, 2.25, 2.32], "Hf33": [10.34, 11.96, 10.25], "Hf35": [0.95, 9.3, 2.09], "Hf36": [10.38, 6.81, 2.67], "Hf41": [0.42, 7.22, 10.74], "O43": [2.33, -0.15, 9.29], "O45": [2.18, 8.7, 3.75], "O49": [1.01, 3.38, 8.48], "O59": [2.86, 2.33, 1.38], "O60": [0.37, 9.09, 6.25], "O63": [3.09, 10.81, 4.91], "O66": [4.3, 0.62, 2.88], "O69": [1.25, 7.2, 1.7], "O72": [2.94, 8.76, 6.56], "O76": [9.86, 9.0, 1.3], "O84": [9.77, 3.43, 10.09], "O85": [3.57, 2.53, 9.73], "O87": [5.51, 1.25, 9.16], "O89": [0.01, 0.22, 3.5], "O90": [10.81, 1.12, 0.96], "O94": [8.78, 0.53, 5.49], "O99": [10.54, 8.26, 4.11], "O107": [10.13, 0.94, 8.21], "O108": [1.13, 9.13, 10.99], "In112": [1.68, 2.86, 10.45]}}, {"charge": "−3", "unpaired_electrons": 0, "carriers": "on or beside the defect", "lowest_of_the_charges_tried_at_fermi_levels": "above 5.00 eV", "formation_energy_in_r2scan_ev": 16.31, "correction_included_in_hse06_ev": 1.46, "bonds_of_the_added_In": "O at 2.08, O at 2.26, O at 2.27, O at 2.44, Hf at 2.89 Å", "unpaired_electrons_tried_in_either_method": [0, 2], "starts": {"HSE06": 2, "r²SCAN": 20}, "largest_force_ev_per_angstrom": 0.017, "relaxed_positions_of_atoms_that_moved_over_0.15_angstrom": {"Al2": [1.56, 8.16, 5.28], "Al5": [4.19, 1.18, 1.28], "Al7": [5.14, 3.12, 10.26], "Al26": [10.46, 2.23, 2.32], "Hf33": [10.39, 12.02, 10.25], "Hf35": [0.94, 9.3, 2.11], "Hf36": [10.38, 6.81, 2.66], "Hf37": [1.96, 3.88, 2.23], "Hf41": [0.41, 7.23, 10.74], "O43": [2.4, -0.23, 9.24], "O45": [2.18, 8.69, 3.76], "O49": [1.01, 3.45, 8.43], "O59": [2.99, 2.37, 1.5], "O60": [0.37, 9.09, 6.25], "O62": [5.77, 2.11, 0.77], "O63": [3.11, 10.82, 4.89], "O66": [4.36, 0.56, 2.88], "O69": [1.26, 7.18, 1.7], "O72": [2.93, 8.76, 6.56], "O76": [9.88, 8.92, 1.3], "O84": [9.64, 3.45, 10.03], "O85": [3.61, 2.53, 9.74], "O87": [5.53, 1.21, 9.14], "O88": [10.63, 4.6, 6.12], "O89": [-0.01, 0.2, 3.55], "O90": [10.69, 1.03, 1.03], "O94": [8.76, 0.53, 5.5], "O99": [10.54, 8.25, 4.1], "O107": [10.13, 0.94, 8.21], "O108": [1.15, 9.12, 11.0], "In112": [1.66, 2.64, 10.44]}}]}